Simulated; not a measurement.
{"formula": "SrPdIn4", "space_group": "Cmcm", "property": "relaxed structure and formation energy", "method": {"name": "r²SCAN", "program": "dft", "known_error": "On alloys and other crystals with few anions or none in our tests, it missed measured formation enthalpies by 0.05 eV per atom and volumes by 1.5% on average. Its competing phases and elements may have used one too. Put on one zero, their energies agreed within 0.13 meV per atom in nine of ten, but about one magnetic run in fifty ended in another state."}, "notes": ["A learned potential took the relaxation's first steps, and DFT finished it. No distortion of lower symmetry was looked for, except any that an order of spins or orbitals brings, so the crystal may be unstable against one.", "The hull is built from a list of measured and predicted phases of these elements, in the same method. Most of those were relaxed by a learned potential and then loosely by DFT, which in a few left the potential's cell as it was.", "In our tests the cohesive energies of 22 transition metals missed by 0.4 eV per atom on average, and a compound carries its elements' errors in proportion.", "The states at the Fermi level are averaged over about 0.1 eV.", "A label such as In1 counts that element's sites, in the structure's order.", "Our list of phases has no other structure of this formula, so none was compared."], "structure": {"cell": {"a": 4.583, "b": 17.196, "c": 7.516}, "sites": [["Sr", "4c", 0, 0.3766, 0.25], ["Pd", "4c", 0, 0.7251, 0.25], ["In", "4a", 0, 0, 0], ["In", "4c", 0, 0.5697, 0.25], ["In", "8f", 0, 0.1851, 0.0511]], "relaxed_in": "r²SCAN", "before_relaxation": {"source": "a calculated one from the Materials Project", "space_group": "Cmcm", "cell": {"a": 4.595, "b": 17.191, "c": 7.522}, "sites": [["Sr", "4c", 0, 0.3762, 0.25], ["Pd", "4c", 0, 0.7251, 0.25], ["In", "4a", 0, 0, 0], ["In", "4c", 0, 0.5694, 0.25], ["In", "8f", 0, 0.1847, 0.051]]}}, "values": {"formation_energy_eV_per_atom": -0.554, "energy_above_hull_meV_per_atom": 2, "cohesive_energy_eV_per_atom": 3.14, "band_gap_eV": 0.0, "states_at_fermi_level_per_eV_per_atom": 0.35, "unenhanced_sommerfeld_coefficient_mJ_per_K2_per_mol_of_atoms": 0.81, "density_g_per_cm3": 7.33, "volume_Å3_per_atom": 24.68, "magnetic_order": "none", "dimensions_of_bonding": 3, "is_polar": false, "nearest_neighbours_Å": {"Pd–In": 2.67, "In–In": 2.99, "Sr–In": 3.32}, "neighbours": {"Sr": "13 In at 3.32 to 3.87 Å and 2 Pd at 3.47 Å", "Pd": "7 In (1 at 2.67, 2 at 2.74 and 4 at 2.82 Å) and 2 Sr at 3.47 Å", "In1": "6 In (4 at 3.20 and 2 at 3.21 Å) and 4 Sr at 3.64 Å", "In2": "1 Pd at 2.67 Å, 8 In (4 at 3.20 and 4 at 3.38 Å) and 3 Sr (1 at 3.32 and 2 at 3.87 Å) [distorted cuboctahedron]", "In3": "3 Pd (1 at 2.74 and 2 at 2.82 Å), 6 In at 2.99 to 3.38 Å and 3 Sr (2 at 3.39 and 1 at 3.62 Å)"}, "lowest_mixture_of_other_formulas": [{"formula": "SrIn2", "space_group": "P6_3/mmc", "share_of_atoms": 0.5, "formation_energy_eV_per_atom": -0.621, "structure_is_from": "the Materials Project"}, {"formula": "Pd3In7", "space_group": "Im-3m", "share_of_atoms": 0.333, "formation_energy_eV_per_atom": -0.458, "structure_is_from": "the Materials Project"}, {"formula": "Pd2In3", "space_group": "P-3m1", "share_of_atoms": 0.167, "formation_energy_eV_per_atom": -0.556, "structure_is_from": "the Materials Project"}], "energy_above_that_mixture_meV_per_atom": 2}, "notes_on_the_results": {"notes": ["The formation energy is relative to fcc Sr (ferromagnetic in r²SCAN, unlike the real metal; the moments lower it by about 8 meV per atom), fcc Pd (ferromagnetic in r²SCAN, unlike the real metal; the moments lower it by about 10 meV per atom) and tetragonal In.", "The relaxed crystal is itself among the listed phases, one from the Materials Project, and the Materials Project or the COD lists a sample in its space group.", "No moments survive from a start with parallel spins."]}, "run_times": {"relaxation_and_ground_state": ["r²SCAN single point, 2 runs (12 atoms): 14 s (45 k-points, spin-polarised) and 15 s (144 k-points, light settings) on 4 vCPUs (AMD EPYC).", "r²SCAN single point, 2 runs (12 atoms): 10 s (360 k-points) and 10 s (144 k-points, spin-polarised, light settings) on 16 vCPUs (AMD EPYC).", "r²SCAN relaxation, 2 runs (12 atoms): 14 s (160 k-points, 5 steps) and 18 s (360 k-points, 4 steps) on 16 vCPUs (AMD EPYC).", "r²SCAN single point with band energies (12 atoms, 162 k-points, bands at 152 k-points): 19 s on 16 vCPUs (AMD EPYC).", "Together these used 21 vCPU-minutes."]}}